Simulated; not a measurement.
{"conductor": "Ta (bcc)", "boundary": "Σ43 (761)[-111] symmetric tilt boundary", "disorientation_deg": 15.2, "series": ["The resistance of grain boundaries in Ta (bcc): symmetric tilt about [-111]", "The resistance of the Σ43 (761)[-111] symmetric tilt boundary in cubic conductors"], "method": "Landauer transmission at zero bias between two semi-infinite perfect crystals, from plane-wave PAW DFT in our DFT code, in r²SCAN, PBEsol, LAK (the meta-GGA of Lebeda, Aschebrock and Kümmel) and PBEsol+SOC (with spin–orbit coupling), all on one structure. The junction's potential comes from a slab of 162 atoms, with about 15 Å or more of each crystal, k-points that span 38 Å or more, a Gaussian smearing of 0.1 eV and no search for lower electronic states. Each crystal's potential comes from a bulk run of its own. The plane waves fade out smoothly around 330 eV in r²SCAN, 300 eV in PBEsol, 570 eV in LAK and 300 eV in PBEsol+SOC. The conductance per area, G, is averaged over the electrons' energies at 300 K, with the atoms at rest, and is summed over 392 inequivalent k-points in r²SCAN, which the program refined. With G₁ and G₂ the perfect crystals' ballistic conductances, the specific resistance is 1/G − (1/G₁ + 1/G₂)/2, a formula that takes the arriving electrons' directions to be randomised. 1 fΩ m² is 10⁻¹⁵ Ω m². In r²SCAN, PBEsol, LAK and PBEsol+SOC we left out the program's second self-consistent run, at 300 K and on refined k-points.", "structure_found_by": "The clean boundary is flat, ordered and at 0 K. 4,111 trials on interatomic potentials, ranked by the learned potential PET-MAD, proposed its forms. r²SCAN relaxed the best in a periodic bicrystal, whose boundaries are about 15 Å apart, and this is the lowest that ended soundly, or the simplest that ties with it. It was then set between two perfect crystals at r²SCAN's lattice, which were held at the offset of that bicrystal's grains, and r²SCAN relaxed the 28 Å between them again, in a slab with about 7 Å or more of each.", "tests": "On 15 ordered grain boundaries in 11 conductors, 25 Å of each crystal in the slab changed the resistance by at most 0.5%. Relaxing a region about 10 Å thicker around each of those boundaries changed its resistance by at most 2%. As a second code, SIESTA with TBtrans repeated 200 of our smaller ordered boundaries in PBEsol, on the same structures and by the same formula. Of those, 95 had a guest, and 183 were drawn at random. It gave no result on 2 more. Our DFT code's whole resistance differed from SIESTA's by a median 1.3%, and by at most 20%.", "lab_check": "This method missed its lab check. As a share of what measured polycrystals show for each boundary crossed, which is itself uncertain by up to twofold, the median resistance of clean coincidence boundaries was about 90% in Al, 20% in Cu and 20% in Ni. Against less certain measurements it was about 50% in Au and 80% in Mo. Aluminium's coherent twin resisted 9 times as much as in its one measurement, in each of two programs. Earlier studies by this method missed too, as real boundaries in bulk metals resisted more than the calculated ones.", "doubts": ["Some of these results are doubtful; see the notes after them."], "results": {"r²SCAN": {"specific_resistance_fOhm_m2": 0.499, "conductance_per_fOhm_m2": 0.9238, "perfect_crystal's_ballistic_conductance_per_fOhm_m2": 1.71, "percent_of_channels_reflected": 46.1, "program's_estimate_of_the_k_sum's_error_in_the_conductance_percent": 0.8}, "PBEsol": {"specific_resistance_fOhm_m2": 0.469, "conductance_per_fOhm_m2": 0.964, "perfect_crystal's_ballistic_conductance_per_fOhm_m2": 1.76, "percent_of_channels_reflected": 45.2, "program's_estimate_of_the_k_sum's_error_in_the_conductance_percent": 0.9}, "LAK": {"specific_resistance_fOhm_m2": 0.538, "conductance_per_fOhm_m2": 0.8686, "perfect_crystal's_ballistic_conductance_per_fOhm_m2": 1.63, "percent_of_channels_reflected": 46.8, "program's_estimate_of_the_k_sum's_error_in_the_conductance_percent": 0.8}, "PBEsol+SOC": {"specific_resistance_fOhm_m2": 0.479, "conductance_per_fOhm_m2": 0.9525, "perfect_crystal's_ballistic_conductance_per_fOhm_m2": 1.75, "percent_of_channels_reflected": 45.6, "program's_estimate_of_the_k_sum's_error_in_the_conductance_percent": 0.9}}, "range_across_methods_as_percent_of_their_mean": 13.9, "resistivity_that_one_such_boundary_across_a_line_every_10_nm_would_add_uOhm_cm": {"r²SCAN": 4.99, "PBEsol": 4.69, "LAK": 5.38, "PBEsol+SOC": 4.79}, "copper_calculated_likewise": {"boundary": "Σ5 (210)[001] symmetric tilt boundary", "specific_resistance_fOhm_m2": {"r²SCAN": 0.142, "PBEsol": 0.14, "LAK": 0.146}, "this_boundary's_over_that": {"r²SCAN": 3.5, "PBEsol": 3.3, "LAK": 3.7}}, "the_boundary": {"about": "In r²SCAN, for the clean boundary in the periodic bicrystal. A bond joins atoms within 3.99 Å. An atom is disturbed if its neighbours lie, as a root mean square, over a tenth of the shortest bond from their places in either grain. The grains are distorted even in their middles, so the bicrystal's two boundaries interact. ", "lattice_constants_A": [3.305, 3.305, 3.305], "energy_J_m2": 0.991, "excess_volume_A3_per_A2": 0.06, "repeat's_area_A2": 50.6, "the_boundary's_plane_is": "a glide plane", "disturbed_atoms_per_nm2": 31.6, "net_bonds_missing_per_nm2": 0.0, "shortest_distances_A": {"bicrystal": {"Ta–Ta": 2.61}, "bulk": {"Ta–Ta": 2.86}}}, "its_electrons": {"method": "r²SCAN", "percent_reflected_at_0.15_eV_below_the_Fermi_level_at_it_and_0.15_eV_above": [47, 46, 46], "least_and_most_Bader_charge_e": {"between_the_crystals": {"Ta": [-0.14, 0.09]}, "in_the_lower_crystal": {"Ta": -0.01}}}, "structure": {"repeat_in_the_plane_A": [[2.8621, 0.0, 0.0], [0.954, 17.6944, 0.0]], "lower_crystal": {"fills_the_heights_below_A": 1.453, "vectors_A": [[2.8621, 0.0, 0.0], [0.954, 17.6944, 0.0], [-0.954, 2.6747, 0.3564]], "atoms_A": [["Ta", 1.67, 4.424, 7.69]]}, "atoms_between_A": [["Ta", 0.705, 12.023, 1.636], ["Ta", 2.618, 14.7, 1.988], ["Ta", 1.665, 17.387, 2.329], ["Ta", 2.623, 2.38, 2.695], ["Ta", 1.672, 5.059, 3.064], ["Ta", 0.716, 7.722, 3.428], ["Ta", 2.623, 10.38, 3.8], ["Ta", 1.652, 13.039, 4.131], ["Ta", 3.567, 15.724, 4.449], ["Ta", 1.671, 0.732, 4.799], ["Ta", 0.718, 3.426, 5.185], ["Ta", 2.623, 6.097, 5.577], ["Ta", 1.667, 8.745, 5.96], ["Ta", 0.709, 11.39, 6.314], ["Ta", 2.618, 14.057, 6.602], ["Ta", 1.678, 16.762, 6.895], ["Ta", 2.634, 1.772, 7.277], ["Ta", 1.65, 4.462, 7.702], ["Ta", 0.694, 7.137, 8.115], ["Ta", 2.621, 9.759, 8.524], ["Ta", 1.679, 12.396, 8.807], ["Ta", 3.606, 15.086, 9.022], ["Ta", 1.71, 0.115, 9.331], ["Ta", 0.707, 2.802, 9.782], ["Ta", 2.517, 5.455, 10.204], ["Ta", 1.641, 8.164, 10.682], ["Ta", 0.748, 10.789, 11.077], ["Ta", 2.701, 13.453, 11.231], ["Ta", 1.746, 16.166, 11.396], ["Ta", 2.692, 1.177, 11.818], ["Ta", 1.513, 3.677, 12.38], ["Ta", 0.502, 6.335, 12.61], ["Ta", 2.635, 9.279, 13.362], ["Ta", 1.795, 11.991, 13.529], ["Ta", 0.858, 14.614, 13.576], ["Ta", 2.846, 17.318, 13.796], ["Ta", 0.52, 1.912, 14.778], ["Ta", 2.374, 4.558, 14.846], ["Ta", 1.274, 7.27, 14.91], ["Ta", 1.751, 16.117, 15.849], ["Ta", 2.851, 13.405, 15.913], ["Ta", 0.997, 10.759, 15.981], ["Ta", 2.369, 8.471, 16.963], ["Ta", 0.381, 5.767, 17.183], ["Ta", 1.318, 3.143, 17.229], ["Ta", 2.158, 0.432, 17.397], ["Ta", 0.979, 15.182, 18.149], ["Ta", 1.99, 12.525, 18.379], ["Ta", 3.169, 10.024, 18.941], ["Ta", 1.269, 7.319, 19.363], ["Ta", 2.224, 4.605, 19.528], ["Ta", 0.271, 1.942, 19.682], ["Ta", 2.118, 17.011, 20.076], ["Ta", 2.994, 14.302, 20.555], ["Ta", 1.184, 11.649, 20.977], ["Ta", 2.187, 8.962, 21.428], ["Ta", 3.129, 6.239, 21.736], ["Ta", 1.202, 3.549, 21.952], ["Ta", 2.144, 0.912, 22.234], ["Ta", 1.171, 15.985, 22.644], ["Ta", 2.127, 13.309, 23.057], ["Ta", 3.111, 10.619, 23.481], ["Ta", 1.201, 7.914, 23.864], ["Ta", 2.141, 5.21, 24.157], ["Ta", 0.232, 2.542, 24.445], ["Ta", 2.144, 17.592, 24.799], ["Ta", 3.1, 14.945, 25.182], ["Ta", 1.195, 12.274, 25.574], ["Ta", 2.148, 9.579, 25.96], ["Ta", 3.09, 6.877, 26.31], ["Ta", 1.175, 4.191, 26.628], ["Ta", 2.146, 1.533, 26.959], ["Ta", 1.193, 16.57, 27.33], ["Ta", 2.149, 13.906, 27.695], ["Ta", 3.1, 11.227, 28.064], ["Ta", 1.188, 8.54, 28.43], ["Ta", 2.141, 5.853, 28.77], ["Ta", 0.228, 3.176, 29.122]], "upper_crystal": {"fills_the_heights_above_A": 29.306, "vectors_A": [[-2.8621, 0.0, 0.0], [-0.954, -17.6944, 0.0], [0.954, -2.6747, 0.3564]], "atoms_A": [["Ta", 2.147, 13.271, 23.069]]}}, "notes_on_the_results": {"doubts": ["The bicrystal in which it was searched was distorted even in its grains' middles, so thicker grains may have another form."]}, "run_times": ["r²SCAN relaxation between two leads, in our DFT code (118 atoms): 33 s on one H100.", "r²SCAN transmission in our DFT code (162 atoms): 172 s on one H100.", "PBEsol transmission in our DFT code (162 atoms): 173 s on one H100.", "LAK transmission in our DFT code (162 atoms): 173 s on one H100.", "PBEsol+SOC transmission in our DFT code (162 atoms): 793 s on one H100."]}